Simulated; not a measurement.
{"formula": "CsLuCdTe3", "space_group": "Cmcm", "property": "dielectric response", "method": {"name": "r²SCAN perturbation theory for the field, and r²SCAN+rVV10 finite displacements for the vibrations, at 0 K", "program": "dft", "known_error": "In our tests against measurements, in r²SCAN, electronic permittivities of main-group and closed-shell compounds were typically 4% too high (65 crystals), and static ones under 20 were 4% off (85, mostly measured at room temperature)."}, "notes": ["The indices and the reflectance, at normal incidence, hold well below the gap and above the vibrations, and the polarisability is by Clausius and Mossotti's relation. A single permittivity is a mean over directions, and the single index and the reflectance follow from the mean electronic permittivity. The principal indices are listed lowest first, and the birefringence is their spread.", "Tensors have x along a and y in the plane of a and b, and a Born tensor is that of the atom at its site's listed position, with a row for each direction of the field. An element's sites are numbered in the structure's order.", "The listed frequencies are harmonic, at Γ and transverse, with each degenerate set given once. Stability away from Γ wasn't calculated.", "The values leave out spin–orbit coupling.", "The remaining notes are on the crystal's structure and ground state.", "The gap in r²SCAN+rVV10 is typically 20 to 30% too narrow, by our tests.", "With spin–orbit coupling a gap in r²SCAN+rVV10 is usually too narrow, so it needn't be nearer the real one than the gap without."], "values": {"static_permittivity": 11.8, "electronic_permittivity": 6.11, "ionic_permittivity": 5.65, "refractive_index": 2.47, "principal_refractive_indices": [2.195, 2.579, 2.621], "birefringence": 0.425, "reflectance_below_the_gap": 0.18, "electronic_polarisability_Å3_per_formula_unit": 32.6, "static_permittivity_tensor": [[13.5, 0, 0], [0, 7.34, 0], [0, 0, 14.5]], "electronic_permittivity_tensor": [[6.65, 0, 0], [0, 4.82, 0], [0, 0, 6.87]], "born_charges_e": [{"site": "Cs", "mean": 1.42, "tensor": [[1.08, 0, 0], [0, 1.89, 0], [0, 0, 1.29]]}, {"site": "Lu", "mean": 3.46, "tensor": [[4.45, 0, 0], [0, 1.69, 0.25], [0, 0.2, 4.25]]}, {"site": "Cd", "mean": 1.57, "tensor": [[1.87, 0, 0], [0, 0.82, 0], [0, 0, 2.02]]}, {"site": "Te1", "mean": -2.19, "tensor": [[-2.16, 0, 0], [0, -1.21, 0], [0, 0, -3.18]]}, {"site": "Te2", "mean": -2.13, "tensor": [[-2.62, 0, 0], [0, -1.59, 0.04], [0, 0.08, -2.19]]}], "infrared_active_frequencies_cm-1": [32, 49, 54, 55, 56, 67, 70, 87, 96, 100, 120, 125, 129, 135, 164, 172], "permittivity_that_each_adds": [0.0, 0.05, 0.11, 0.01, 0.15, 0.64, 0.47, 0.0, 1.99, 1.68, 0.03, 0.02, 0.09, 0.22, 0.11, 0.09], "other_optical_frequencies_cm-1": [38, 39, 40, 48, 55, 60, 64, 84, 86, 96, 97, 110, 120, 131, 134, 145, 170], "highest_polar_longitudinal_frequency_cm-1": 178}, "structure": {"cell": {"a": 4.438, "b": 16.738, "c": 11.662}, "sites": [["Cs", "4c", 0, 0.2507, 0.25], ["Lu", "4a", 0, 0, 0], ["Cd", "4c", 0, 0.5422, 0.25], ["Te", "4c", 0, 0.9365, 0.25], ["Te", "8f", 0, 0.3771, 0.5419]], "relaxed_in": "r²SCAN+rVV10", "starting_structure": "a measured one from the Crystallography Open Database"}, "ground_state": {"method": "r²SCAN+rVV10", "program": "dft", "energy_above_hull_meV_per_atom": 0, "magnetic_order": "none"}, "notes_on_the_results": {"notes": ["Of the 5.65 that the ions add to the mean permittivity, 1.99 comes from the vibration at 96 cm⁻¹ (kinetic energy 53% Lu and 46% Te), 1.68 from that at 100 cm⁻¹ (62% Te and 29% Lu) and 0.64 from that at 67 cm⁻¹ (35% Lu, 34% Te and 24% Cd). The lowest vibration that adds 0.1 or more is at 54 cm⁻¹ (50% Cs, 28% Te and 23% Lu), and adds 0.11. The polar vibrations' mean frequency, weighted by what each adds and taken over inverse squares, is 87 cm⁻¹.", "The lowest optical vibration's kinetic energy is 40% Te, 33% Lu and 26% Cs, and the highest one's 49% Cd and 43% Te.", "The structure's symmetry forbids piezoelectricity."]}, "run_times": {"this_property": ["r²SCAN+rVV10 finite-difference Γ-point phonons with their ground state (12 atoms, 48 k-points): 98 s on 16 vCPUs (AMD EPYC).", "r²SCAN DFPT permittivity and Born charges with their ground state (12 atoms, 48 k-points, 216-point k-mesh for the density and further k-points of its own for the field's response): 5.1 min on 16 vCPUs (Intel Xeon).", "Together these used 1.8 vCPU-hours."]}}